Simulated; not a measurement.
{"formula": "CuMgF4", "space_group": "I4/mcm", "property": "band gap", "method": {"name": "HSE06, without phonons or spin–orbit coupling", "program": "dft", "known_error": "In our tests on 44 magnetic insulators of 3d metals, HSE06 missed the measured gap, mostly an edge of absorption, by 0.7 eV on average, and was usually too wide."}, "notes": ["Whether the gap is direct is judged in the zone of the magnetic cell, which is twice as large as the crystal's primitive cell and folds its bands.", "Excitations within a partly filled d shell can absorb light far below this gap.", "The remaining notes are on the crystal's structure and ground state.", "r²SCAN can choose the wrong magnetic order, or give one to a crystal that really has none."], "values": {"band_gap_eV": 5.4, "gap_type": "indirect, but nearly direct", "least_direct_gap_eV": 5.42, "sizes_of_the_largest_moments_within_atomic_spheres_μB": {"Cu": 0.82}}, "structure": {"cell": {"a": 5.015, "c": 9.913}, "sites": [["Cu", "4d", 0, 0.5, 0], ["Mg", "4a", 0, 0, 0.25], ["F", "16l", 0.1908, 0.6908, 0.1343]], "relaxed_in": "r²SCAN", "starting_structure": "a calculated one from the Materials Project"}, "ground_state": {"method": "r²SCAN", "program": "dft", "energy_above_hull_meV_per_atom": 77, "band_gap_eV": 2.1, "magnetic_order": "antiferromagnetic"}, "run_times": {"this_property": ["HSE06 single point with band energies (24 atoms, 32 k-points, bands at 1 k-point, spin-polarised): 25 s on 16 vCPUs (AMD EPYC)."]}}